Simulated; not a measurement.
{"formula": "Ba6SeS5", "space_group": "C2/m", "property": "band gap", "method": {"name": "HSE06, without phonons or spin–orbit coupling, but for the values that name the coupling", "program": "dft", "known_error": "In our tests on 150 semiconductors to which it gave 1 to 4 eV, HSE06 missed the measured gap by 0.3 eV on average, and was up to about 1 eV too narrow in ionic ones."}, "notes": ["In our tests on 16 gaps under 4 eV, HSE06 with the coupling was 0.2 eV narrower than measured on average, and it can be 1 eV narrower in an ionic crystal.", "Coordinates of k are in the reciprocal axes of the conventional cell."], "values": {"band_gap_eV": 3.04, "gap_type": "indirect", "valence_top_at": "Γ", "conduction_bottom_at": "zone-boundary point k = (0.5, 0.5, −0.5)", "least_direct_gap_eV": 3.18, "least_direct_gap_at": "zone-boundary point k = (0.5, 0.5, −0.5)", "band_gap_with_spin_orbit_eV": 2.98}, "structure": {"cell": {"a": 7.873, "b": 13.637, "c": 7.872, "beta": 109.48}, "sites": [["Ba", "4i", 0.2542, 0, 0.7465], ["Ba", "8j", 0.2465, 0.3306, 0.7478], ["Se", "2a", 0, 0, 0], ["S", "2d", 0, 0.5, 0.5], ["S", "4g", 0, 0.3332, 0], ["S", "4h", 0, 0.1658, 0.5]], "relaxed_in": "r²SCAN+rVV10", "starting_structure": "a calculated one from the Alexandria database"}, "ground_state": {"method": "r²SCAN+rVV10", "program": "dft", "energy_above_hull_meV_per_atom": 3, "band_gap_eV": 2.45, "magnetic_order": "none"}, "notes_on_the_results": {"notes": ["The gap with spin–orbit coupling is HSE06's, less the 0.06 eV that the coupling takes from the gap in r²SCAN on this structure."]}, "run_times": {"this_property": ["HSE06 single point with band energies (12 atoms, 3×3×3 k-mesh, bands at 7 k-points): 31 s on 16 vCPUs (AMD EPYC).", "r²SCAN single point, 2 runs (12 atoms): 10 s (3×3×3 k-mesh) and 19 s (96 k-points) on 4 vCPUs (AMD EPYC).", "r²SCAN single point with band energies, 2 runs (12 atoms, 3×3×3 k-mesh): 9 s (bands at 45 k-points) and 11 s (bands at 80 k-points) on 16 vCPUs (AMD EPYC).", "r²SCAN single point with band energies (12 atoms, 3×3×3 k-mesh, bands at 11 k-points): 12 s on 4 vCPUs (AMD EPYC).", "r²SCAN+SOC single point with band energies (12 atoms, 3×3×3 k-mesh, with a search for the band edges over many further k-points): 19 s on 16 vCPUs (AMD EPYC).", "Together these used 21 vCPU-minutes.", "Of these, the runs added for a study of the band edges with spin–orbit coupling (methods run: r²SCAN, r²SCAN+SOC) used 13 vCPU-minutes.", "A calculation may also rest on runs that weren't added for it."]}}